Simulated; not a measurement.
{"formula": "Ca2BiFeO6", "space_group": "C2/m", "property": "altermagnetism and spin splitting", "method": {"name": "r²SCAN+U (U = 2.5 eV on Fe)", "program": "dft", "known_error": "Its classing of a given order agreed with a second analysis for all 137 antiferromagnets in our tests, so it is as sure as the calculated order and structure."}, "notes": ["These values belong to the calculated collinear order, which may well not be the real one, and another order would have others.", "In the calculated order, spins are opposed in half of the Fe–Fe pairs at 5.58 Å and in all at 5.62 Å. The real crystal's pattern can be another.", "The values leave out spin–orbit coupling.", "The remaining notes are on the crystal's structure and ground state.", "In our tests on oxides, the gap in r²SCAN with a U missed measured ones by 0.5 eV on average, and was about as often too wide as too narrow.", "r²SCAN+U can choose the wrong magnetic order, or give one to a crystal that really has none."], "structure": {"cell": {"a": 9.647, "b": 5.623, "c": 5.609, "beta": 124.72}, "sites": [["Ca", "4i", 0.2482, 0, 0.7254], ["Bi", "2a", 0, 0, 0], ["Fe", "2d", 0, 0.5, 0.5], ["O", "4i", 0.255, 0, 0.1455], ["O", "8j", 0.0616, 0.255, 0.3178]], "relaxed_in": "r²SCAN+U (U = 2.5 eV on Fe)", "starting_structure": "a calculated one from the Alexandria database"}, "values": {"is_altermagnet": false, "largest_spin_moment_within_a_sphere_μB": 3.96}, "ground_state": {"method": "r²SCAN+U", "program": "dft", "energy_above_hull_meV_per_atom": 19, "magnetic_order": "antiferromagnetic"}, "notes_on_the_results": {"notes": ["It isn't an altermagnet, since a translation takes one spin's atoms to the other's, which makes the two spins' bands the same at every k-point. None of the orders that were searched is one."]}}